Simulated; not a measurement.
{"formula": "ZnPt3O6", "space_group": "Cmmm", "property": "vacancy", "of": {"defect": "O vacancy", "site": ["O", "8p", 0.211, 0.3722, 0], "charge": 0}, "method": {"name": "r²SCAN supercell, relaxed in a fixed cell", "program": "dft", "known_error": "In 25 pure metals the vacancy's energy was 0.3 eV from the measured one on average and up to 1.1 eV off, and O's in twelve oxides 0.8 eV and up to 1.9; no alloy or metallic compound was checked, and of magnetic compounds only two oxides, whose O vacancies were 0.3 and 0.9 eV too high."}, "notes": ["It is in a supercell of 120 atoms that repeats every 11.9 Å.", "In the compound the chemical potential of O is at most its element's, and wherever it is lower, the vacancy costs less by as much.", "Only the neutral defect was calculated, though in a crystal with a gap a charged one may cost less.", "An element's sites are numbered in the order in which the structure lists them.", "The values leave out spin–orbit coupling.", "The remaining notes are on the crystal's structure and ground state.", "The gap of an oxide of Zn, Cd, In or tetravalent Sn in r²SCAN is often half the real one."], "structure": {"cell": {"a": 7.112, "b": 9.937, "c": 3.173}, "sites": [["Zn", "2a", 0, 0, 0], ["Pt", "2b", 0.5, 0, 0], ["Pt", "4f", 0.25, 0.25, 0.5], ["O", "4j", 0, 0.1493, 0.5], ["O", "8p", 0.211, 0.3722, 0]], "relaxed_in": "r²SCAN", "starting_structure": "a calculated one from the Materials Project"}, "values": {"formation_energy_with_its_atom_put_in_its_element_eV": 2.52, "the_same_with_no_atom_moved_eV": 3.35, "element_as": "O₂ molecules", "change_of_net_moment_muB": 0.0}, "ground_state": {"method": "r²SCAN", "program": "dft", "energy_above_hull_meV_per_atom": 0, "magnetic_order": "none"}, "notes_on_the_results": {"notes": ["Of the sites that DFT relaxed, the cheapest is O2.", "Relaxing moves the nearest atoms: 3 Pt by 0.12 to 0.38 Å inwards. The distances that shorten by 0.4 Å or more, to under 3.6 Å, are 2 Pt–Pt from 3.44 to 2.97 Å.", "The crystal's gap in r²SCAN is 0.55 eV, and the vacancy leaves 2.0 empty states about 0.1 eV above the valence band. Its filled levels lie in the valence band or near it, so any electrons that it frees lie that low, which doesn't rule out a deep donor.", "A learned potential (PET-OMat) gave DFT its first guesses, and found no other low minimum by pushing the atoms around this vacancy. From the undistorted crystal, DFT reached the same energy. Also relaxed: O1, 0.64 eV higher (its largest move is Pt's 0.19 Å)."]}, "run_times": {"this_property": ["The learned potential PET-OMat, relaxations of a supercell with a vacancy (119 atoms, 2 defect positions): 1.8 min on 16 vCPUs (AMD EPYC).", "r²SCAN relaxation in a fixed cell, 4 runs (2×2×2 k-mesh): from 34 s (119 atoms, 4 steps) to 1.8 min (120 atoms, 5 steps) on 16 vCPUs (AMD EPYC), summing to 4.1 min.", "r²SCAN single point, 9 runs (119 atoms): from 29 s (2×2×2 k-mesh) to 1.8 min (32 k-points) on 16 vCPUs (AMD EPYC), summing to 9.8 min.", "r²SCAN single point (10 atoms, 96 k-points): 5 s on 4 vCPUs (AMD EPYC).", "Together these used 4.2 vCPU-hours.", "Its runs, timed or not, include those on the perfect crystal, but not any shared ones behind its element's energy."]}}